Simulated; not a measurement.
{"formula": "Na4CrO5", "space_group": "I4", "property": "refractive index and optical absorption", "method": {"name": "r²SCAN by independent particles, moved to HSE06's gap, without excitons, local fields, phonons or spin–orbit coupling", "program": "dft", "known_error": "In our tests on 54 crystals with direct gaps over 1.2 eV, it missed the refractive index measured below the gap by 3% on average, while Abbe numbers were about a quarter too high, and absorption near the edge was often only half the measured."}, "notes": ["The chromate ion also absorbs light below this gap, by an excitation within the ion, so the gap is no edge of absorption. The onsets and the Abbe number are then too high, and the index too low.", "The onsets share the error of HSE06's gap. We have no test on chromates, and in our tests on 35 oxides of other early transition metals with wide gaps, HSE06 lay 1.0 eV above the measured edge of absorption on average.", "Coordinates of k are in the reciprocal axes of the conventional cell.", "The remaining notes are on the crystal's structure and ground state.", "The gap in r²SCAN is typically 20 to 30% too narrow, by our tests."], "values": {"refractive_index_at_long_wavelengths": 2.06, "electronic_permittivity": 4.24, "refractive_index_at_589_nm": 2.23, "refractive_index_at_589_nm_by_polarisation": {"across c": 2.36, "along c": 1.94}, "birefringence_at_long_wavelengths": 0.294, "birefringence_at_589_nm": 0.418, "abbe_number": null, "onset_of_direct_absorption_at_1_per_μm_eV": 2.63, "onset_above_band_gap_eV": 0.05, "onset_of_direct_absorption_at_10_per_μm_eV": 3.37, "direct_absorption_at_589_nm_per_μm": 0, "efficiency_of_an_ideal_solar_cell_0.5_μm_thick_by_direct_absorption_percent": 6.5}, "structure": {"cell": {"a": 6.995, "c": 4.851}, "sites": [["Na", "8c", 0.0963, 0.3003, 0], ["Cr", "2a", 0, 0, 0.4412], ["O", "2a", 0, 0, 0.0984], ["O", "8c", 0.0758, 0.2381, 0.5214]], "relaxed_in": "r²SCAN", "starting_structure": "a calculated one from the Alexandria database"}, "ground_state": {"method": "r²SCAN", "program": "dft", "energy_above_hull_meV_per_atom": 34, "magnetic_order": "none"}, "notes_on_the_results": {"notes": ["Every transition is moved up by 1.22 eV, which makes the least direct gap 2.63 eV, as in HSE06. The band gap in HSE06 is 2.58 eV, and without phonons nothing is absorbed between the two.", "The transition across r²SCAN's least direct gap, at a point near k = (0.8, 0.2, 0), is forbidden or nearly so: its Kane energy 2|p|²/m is under 0.01 eV. No transition at that point up to 3.0 eV higher has a mean Kane energy of 1 eV.", "The polarisations' onsets lie close together: their spread, from where one reaches 1 per μm to where all do, is 0.03 eV.", "Up to 10 eV, the mean ε₂, smoothed by 0.1 eV, has 5 peaks, of which the lowest in energy and the most prominent are 9.2 at 3.5 eV, 5.4 at 5.8 eV, 4.9 at 6.8 eV and 5.0 at 8.7 eV.", "The mean index rises by 0.2129 from 656 to 486 nm, for an Abbe number of 5.8, which doesn't count, since the crystal absorbs at or near those wavelengths.", "Sunlight (AM1.5G) offers 5.3 mA/cm² above the band gap of 2.58 eV, of which a film 500 nm thick on a mirror, with no reflection at its front, absorbs 3.1. With only the radiative loss of a perfect absorber with that gap, a film's efficiency would be 6.5%."]}, "run_times": {"this_property": ["HSE06 single point with band energies (10 atoms, 6×6×6 k-mesh, bands at 2 k-points): 17 s on 16 vCPUs (AMD EPYC).", "r²SCAN single point with independent-particle optics (10 atoms, 160 k-points, 80-point k-mesh for the optics, 73 bands, k·p interpolation between the k-points): 20 s on 4 vCPUs (Intel Xeon).", "r²SCAN single point with independent-particle optics (10 atoms, 160 k-points, 1 k-point for the optics, 19 empty bands): 10 s on 4 vCPUs (Intel Xeon).", "Together these used 6.5 vCPU-minutes."]}}